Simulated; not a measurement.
{"formula": "Sc5AgIn6", "space_group": "Immm", "property": "relaxed structure and formation energy", "method": {"name": "r²SCAN", "program": "dft", "known_error": "On alloys and other crystals with few anions or none in our tests, it missed measured formation enthalpies by 0.05 eV per atom and volumes by 1.5% on average. Its competing phases and elements may have used any of our builds. Put on one zero, their energies agreed within 0.13 meV per atom in nine of ten, but about one magnetic run in fifty ended in another state."}, "notes": ["A learned potential took the relaxation's first steps, and DFT finished it. No distortion of lower symmetry was looked for, except any that an order of spins or orbitals brings, so the crystal may be unstable against one.", "The hull is built from a list of measured and predicted phases of these elements, in the same method. Most of those were relaxed by a learned potential and then loosely by DFT, which in a few left the potential's cell as it was.", "In our tests the cohesive energies of 22 transition metals missed by 0.4 eV per atom on average, and a compound carries its elements' errors in proportion.", "The states at the Fermi level are averaged over about 0.1 eV.", "A label such as Sc1 counts that element's sites, in the structure's order.", "The formation energy is relative to hcp Sc (ferromagnetic in r²SCAN, unlike the real metal; the moments lower that metal by about 40 meV per Sc atom), fcc Ag and tetragonal In.", "Our list of phases has no other structure of this formula, so none was compared.", "r²SCAN can give a metal moments that are too large, or that the real one lacks, and can choose the wrong order."], "structure": {"cell": {"a": 4.491, "b": 8.629, "c": 13.617}, "sites": [["Sc", "2a", 0, 0, 0], ["Sc", "4i", 0, 0, 0.3397], ["Sc", "4j", 0.5, 0, 0.1652], ["Ag", "2d", 0.5, 0, 0.5], ["In", "4h", 0, 0.2483, 0.5], ["In", "8l", 0, 0.2511, 0.1683]], "relaxed_in": "r²SCAN", "before_relaxation": {"source": "a calculated one from the Alexandria database", "space_group": "Immm", "cell": {"a": 4.503, "b": 8.658, "c": 13.689}, "sites": [["Sc", "2a", 0, 0, 0], ["Sc", "4i", 0, 0, 0.3396], ["Sc", "4j", 0.5, 0, 0.1653], ["Ag", "2d", 0.5, 0, 0.5], ["In", "4h", 0, 0.2486, 0.5], ["In", "8l", 0, 0.2509, 0.1682]]}}, "values": {"formation_energy_eV_per_atom": -0.457, "energy_above_hull_meV_per_atom": 42, "cohesive_energy_eV_per_atom": 3.57, "band_gap_eV": 0.0, "states_at_fermi_level_per_eV_per_atom": 0.52, "unenhanced_sommerfeld_coefficient_mJ_per_K2_per_mol_of_atoms": 1.23, "density_g_per_cm3": 6.43, "volume_Å3_per_atom": 21.99, "magnetic_order": "antiferromagnetic", "kind_of_order_is_decided_in_this_method": true, "net_moment_μB_per_formula_unit": 0.0, "dimensions_of_bonding": 3, "is_polar": false, "nearest_neighbours_Å": {"Sc–In": 3.06, "Ag–In": 3.1}, "neighbours": {"Sc1": "8 In (4 at 3.12 and 4 at 3.15 Å) and 4 Sc at 3.18 Å [cuboctahedron]", "Sc2": "8 In (2 at 3.06, 4 at 3.11 and 2 at 3.19 Å), 2 Ag at 3.13 Å and 2 Sc at 3.27 Å [cuboctahedron]", "Sc3": "8 In (6 at 3.12 and 2 at 3.13 Å) and 4 Sc (2 at 3.18 and 2 at 3.27 Å) [cuboctahedron]", "Ag": "8 In (4 at 3.10 and 4 at 3.14 Å) and 4 Sc at 3.13 Å [cuboctahedron]", "In1": "6 Sc (2 at 3.06, 2 at 3.12 and 2 at 3.13 Å), 2 Ag at 3.10 Å and 4 In at 3.21 Å [cuboctahedron]", "In2": "7 Sc at 3.11 to 3.19 Å, 1 Ag at 3.14 Å and 4 In (2 at 3.16 and 2 at 3.21 Å) [cuboctahedron]"}, "lowest_mixture_of_other_formulas": [{"formula": "ScIn", "space_group": "P4/mmm", "share_of_atoms": 0.667, "formation_energy_eV_per_atom": -0.556, "structure_is_from": "the Materials Project"}, {"formula": "Sc2AgIn5", "space_group": "Pbam", "share_of_atoms": 0.222, "formation_energy_eV_per_atom": -0.409, "structure_is_by_analogy": true}, {"formula": "ScAg2In", "space_group": "Fm-3m", "share_of_atoms": 0.111, "formation_energy_eV_per_atom": -0.337, "structure_is_from": "the Materials Project"}], "energy_above_that_mixture_meV_per_atom": 42}, "run_times": {"relaxation_and_ground_state": ["The learned potential PET-MAD, first guess at the structure, which DFT may not use (12 atoms): 17 s on 4 vCPUs (AMD EPYC).", "r²SCAN single point, 2 runs (12 atoms): 12 s (189 k-points, light settings) and 14 s (45 k-points, spin-polarised) on 4 vCPUs (AMD EPYC).", "r²SCAN single point, 16 runs (spin-polarised): from 11 s (12 atoms, 189 k-points, light settings) to 90 s (24 atoms, 96 k-points, light settings) on 16 vCPUs (AMD EPYC), summing to 10 min.", "r²SCAN relaxation, 3 runs (spin-polarised): from 18 s (12 atoms, 144 k-points, 5 steps) to 55 s (24 atoms, 200 k-points, 4 steps) on 16 vCPUs (AMD EPYC), summing to 1.9 min.", "r²SCAN single point with band energies (24 atoms, 200 k-points, bands at 114 k-points, spin-polarised): 78 s on 16 vCPUs (AMD EPYC).", "Together these used 3.6 vCPU-hours."]}}